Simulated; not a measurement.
{"formula": "Ni4B3", "space_group": "Pnma", "property": "phonon spectrum", "method": {"name": "harmonic phonons by finite displacements in r²SCAN", "program": "The DFT code for the forces and phonopy 4.13 for the interpolation, with our own scripts for the force constants and sums", "known_error": "In our tests on crystals that r²SCAN makes metals without moments, the entropy at 298 K was typically 2% from the measured one and at worst 13% too low (13 crystals), the highest optical frequency at Γ, without any longitudinal shift, typically 4% and at worst 14% (14), and the zone's boundary wasn't tested."}, "notes": ["The force constants are from frozen waves at 10 distinct wavevectors, on a superlattice that is at least 11 Å across.", "The electrons are smeared by 0.15 eV, which weakens any anomaly that comes from the Fermi surface.", "The sums over the modes are given whether or not the crystal survives to each temperature, and leave out anharmonicity, thermal expansion and the electrons' part.", "The k-points can move a metal's low modes far: in our tests a denser mesh raised one by half in one metal, and made a large imaginary one real in another.", "An instability that the Fermi surface causes between the calculated wavevectors could be missed, as could a weak one to a uniform strain.", "The Debye temperature is that of a Debye spectrum with the same mean frequency, and can lie far from the usual one, which rests on the sound waves.", "The dispersion's lines are in the reciprocal axes of the conventional cell, and run from Γ up to the wave that doubles the primitive cell. A point with * is interpolated, which is least sure for the lowest branches, and can make a real mode imaginary.", "Wavevectors q are in the reciprocal axes of the conventional cell."], "values": {"has_imaginary_modes": false, "highest_frequency_cm-1": 791, "optical_frequencies_at_gamma_cm-1": [91, 101, 116, 120, 135, 152, 153, 153, 165, 165, 170, 173, 182, 189, 189, 190, 192, 196, 200, 202, 203, 207, 214, 214, 216, 223, 232, 236, 239, 246, 247, 248, 252, 255, 258, 265, 272, 276, 277, 278, 282, 300, 311, 315, 327, 338, 339, 357, 379, 422, 423, 441, 442, 481, 482, 485, 491, 496, 496, 499, 505, 506, 514, 528, 532, 539, 544, 555, 566, 574, 581, 624, 625, 627, 630, 685, 686, 754, 756, 781, 783], "frequencies_at_zone_boundary_cm-1": {"q = (1/2, 0, 0)": [52, 52, 62, 62, 99, 99, 127, 127, 146, 146, 161, 161, 171, 171, 176, 176, 181, 181, 189, 189, 194, 194, 209, 209, 214, 214, 226, 226, 229, 229, 236, 236, 244, 244, 249, 249, 259, 259, 266, 266, 276, 276, 279, 279, 306, 306, 319, 319, 338, 338, 369, 369, 423, 423, 442, 442, 481, 481, 488, 488, 496, 496, 501, 501, 511, 511, 530, 530, 544, 544, 556, 556, 581, 581, 625, 625, 628, 628, 686, 686, 755, 755, 782, 782], "q = (0, 0, 1/2)": [90, 90, 105, 105, 116, 116, 139, 139, 145, 145, 152, 152, 156, 156, 164, 164, 175, 175, 195, 195, 196, 196, 211, 211, 215, 215, 219, 219, 222, 222, 232, 232, 242, 242, 259, 259, 259, 259, 270, 270, 271, 271, 280, 280, 306, 306, 318, 318, 348, 348, 359, 359, 424, 424, 440, 440, 489, 489, 489, 489, 500, 500, 505, 505, 516, 516, 528, 528, 535, 535, 551, 551, 572, 572, 608, 608, 635, 635, 683, 683, 756, 756, 779, 779], "q = (1/2, 0, 1/2)": [98, 98, 102, 102, 117, 117, 119, 119, 151, 151, 151, 151, 170, 170, 176, 176, 179, 179, 181, 181, 190, 190, 197, 197, 221, 221, 223, 223, 224, 224, 231, 231, 244, 244, 260, 260, 260, 260, 270, 270, 276, 276, 277, 277, 307, 307, 315, 315, 348, 348, 360, 360, 424, 424, 440, 440, 488, 488, 490, 490, 500, 500, 503, 503, 520, 520, 522, 522, 542, 542, 548, 548, 572, 572, 608, 608, 636, 636, 684, 684, 756, 756, 779, 779], "q = (0, 1/2, 1/2)": [122, 122, 124, 124, 134, 134, 137, 137, 161, 161, 163, 163, 177, 177, 177, 177, 191, 191, 198, 198, 210, 210, 222, 222, 222, 222, 226, 226, 232, 232, 237, 237, 246, 246, 255, 255, 256, 256, 266, 266, 289, 289, 294, 294, 303, 303, 310, 310, 327, 327, 328, 328, 477, 477, 480, 480, 491, 491, 493, 493, 497, 497, 499, 499, 533, 533, 537, 537, 546, 546, 554, 554, 559, 559, 573, 573, 722, 722, 723, 723, 762, 762, 763, 763], "q = (1/2, 1/2, 1/2)": [123, 123, 123, 123, 136, 136, 136, 136, 163, 163, 163, 163, 178, 178, 178, 178, 194, 194, 194, 194, 213, 213, 213, 213, 227, 227, 227, 227, 232, 232, 232, 232, 252, 252, 252, 252, 263, 263, 263, 263, 291, 291, 291, 291, 307, 307, 307, 307, 328, 328, 328, 328, 478, 478, 478, 478, 492, 492, 492, 492, 498, 498, 498, 498, 535, 535, 535, 535, 548, 548, 548, 548, 567, 567, 567, 567, 723, 723, 723, 723, 762, 762, 762, 762], "q = (1/2, 1/2, 0)": [129, 129, 129, 129, 143, 143, 143, 143, 159, 159, 159, 159, 172, 172, 172, 172, 187, 187, 187, 187, 214, 214, 214, 214, 222, 222, 222, 222, 241, 241, 241, 241, 248, 248, 248, 248, 264, 264, 264, 264, 288, 288, 288, 288, 307, 307, 307, 307, 328, 328, 328, 328, 482, 482, 482, 482, 489, 489, 489, 489, 500, 500, 500, 500, 532, 532, 532, 532, 547, 547, 547, 547, 569, 569, 569, 569, 728, 728, 728, 728, 758, 758, 758, 758], "q = (0, 1/2, 0)": [129, 129, 130, 130, 143, 143, 143, 143, 158, 158, 161, 161, 163, 163, 177, 177, 190, 190, 192, 192, 210, 210, 212, 212, 217, 217, 229, 229, 238, 238, 242, 242, 252, 252, 252, 252, 260, 260, 260, 260, 287, 287, 289, 289, 307, 307, 308, 308, 327, 327, 328, 328, 481, 481, 483, 483, 488, 488, 490, 490, 499, 499, 500, 500, 532, 532, 533, 533, 543, 543, 552, 552, 562, 562, 574, 574, 727, 727, 728, 728, 756, 756, 759, 759]}, "dispersion_cm-1": {"(ζ, 0, 0)": {"ζ = 0": [0, 0, 0, 91, 101, 116, 120, 135, 152, 153, 153, 165, 165, 170, 173, 182, 189, 189, 190, 192, 196, 200, 202, 203, 207, 214, 214, 216, 223, 232, 236, 239, 246, 247, 248, 252, 255, 258, 265, 272, 276, 277, 278, 282, 300, 311, 315, 327, 338, 339, 357, 379, 422, 423, 441, 442, 481, 482, 485, 491, 495, 496, 499, 505, 506, 514, 528, 532, 539, 544, 555, 566, 574, 581, 624, 625, 627, 630, 685, 686, 754, 756, 781, 783], "ζ = 1/4*": [26, 31, 51, 75, 91, 114, 131, 142, 142, 148, 148, 161, 169, 171, 174, 180, 183, 189, 189, 195, 195, 195, 205, 210, 211, 213, 215, 221, 225, 234, 236, 241, 242, 245, 248, 255, 256, 257, 265, 271, 273, 277, 277, 282, 302, 308, 316, 324, 338, 339, 361, 376, 422, 423, 441, 442, 481, 482, 486, 490, 496, 496, 499, 503, 508, 513, 529, 531, 541, 545, 555, 561, 578, 581, 624, 626, 627, 630, 685, 686, 754, 756, 781, 783], "ζ = 1/2": [52, 52, 62, 62, 99, 99, 127, 127, 146, 146, 161, 161, 171, 171, 176, 176, 181, 181, 189, 189, 194, 194, 209, 209, 214, 214, 226, 226, 229, 229, 236, 236, 244, 244, 249, 249, 259, 259, 266, 266, 276, 276, 279, 279, 306, 306, 319, 319, 338, 338, 369, 369, 423, 423, 442, 442, 481, 481, 488, 488, 496, 496, 501, 501, 511, 511, 530, 530, 544, 544, 556, 556, 581, 581, 625, 625, 628, 628, 686, 686, 755, 755, 782, 782]}, "(0, ζ, 0)": {"ζ = 0": [0, 0, 0, 91, 101, 116, 120, 135, 152, 153, 153, 165, 165, 170, 173, 182, 189, 189, 190, 192, 196, 200, 202, 203, 207, 214, 214, 216, 223, 232, 236, 239, 246, 247, 248, 252, 255, 258, 265, 272, 276, 277, 278, 282, 300, 311, 315, 327, 338, 339, 357, 379, 422, 423, 441, 442, 481, 482, 485, 491, 495, 496, 499, 505, 506, 514, 528, 532, 539, 544, 555, 566, 574, 581, 624, 625, 627, 630, 685, 686, 754, 756, 781, 783], "ζ = 1/4*": [81, 112, 114, 127, 128, 131, 145, 148, 150, 151, 153, 158, 164, 164, 166, 177, 184, 185, 189, 195, 196, 200, 205, 213, 216, 221, 223, 225, 227, 230, 234, 237, 246, 247, 251, 258, 261, 263, 264, 269, 273, 287, 289, 295, 303, 304, 309, 323, 331, 332, 346, 354, 471, 475, 478, 479, 484, 490, 492, 497, 498, 506, 506, 508, 513, 514, 530, 533, 535, 538, 546, 548, 556, 560, 594, 598, 645, 645, 696, 696, 760, 762, 790, 791], "ζ = 1/2": [129, 129, 130, 130, 143, 143, 143, 143, 158, 158, 161, 161, 163, 163, 177, 177, 190, 190, 192, 192, 210, 210, 212, 212, 217, 217, 229, 229, 238, 238, 242, 242, 252, 252, 252, 252, 260, 260, 260, 260, 287, 287, 289, 289, 307, 307, 308, 308, 327, 327, 328, 328, 481, 481, 483, 483, 488, 488, 490, 490, 499, 499, 500, 500, 532, 532, 533, 533, 543, 543, 552, 552, 562, 562, 574, 574, 727, 727, 728, 728, 756, 756, 759, 759]}, "(0, 0, ζ)": {"ζ = 0": [0, 0, 0, 91, 101, 116, 120, 135, 152, 153, 153, 165, 165, 170, 173, 182, 189, 189, 190, 192, 196, 200, 202, 203, 207, 214, 214, 216, 223, 232, 236, 239, 246, 247, 248, 252, 255, 258, 265, 272, 276, 277, 278, 282, 300, 311, 315, 327, 338, 339, 357, 379, 422, 423, 441, 442, 481, 482, 485, 491, 495, 496, 499, 505, 506, 514, 528, 532, 539, 544, 555, 566, 574, 581, 624, 625, 627, 630, 685, 686, 754, 756, 781, 783], "ζ = 1/4*": [46, 55, 86, 105, 106, 125, 129, 130, 138, 146, 147, 159, 166, 166, 173, 176, 176, 187, 187, 192, 198, 204, 207, 208, 210, 215, 218, 223, 223, 225, 227, 237, 242, 248, 249, 251, 262, 264, 267, 268, 273, 275, 276, 283, 302, 309, 315, 324, 341, 345, 355, 373, 423, 423, 440, 441, 483, 484, 491, 494, 494, 497, 501, 505, 510, 518, 524, 530, 536, 546, 549, 561, 574, 577, 611, 618, 632, 634, 684, 684, 755, 756, 780, 781], "ζ = 1/2": [90, 90, 105, 105, 116, 116, 139, 139, 145, 145, 152, 152, 156, 156, 164, 164, 175, 175, 195, 195, 196, 196, 211, 211, 215, 215, 219, 219, 222, 222, 232, 232, 242, 242, 259, 259, 259, 259, 270, 270, 271, 271, 280, 280, 306, 306, 318, 318, 348, 348, 359, 359, 424, 424, 440, 440, 489, 489, 489, 489, 500, 500, 505, 505, 516, 516, 528, 528, 535, 535, 551, 551, 572, 572, 608, 608, 635, 635, 683, 683, 756, 756, 779, 779]}}, "density_of_states": {"bin_width_cm-1": 40, "percent_of_modes": [0, 1, 3, 9, 12, 13, 11, 8, 5, 0, 1, 3, 12, 8, 4, 2, 1, 2, 2, 3]}, "mean_frequency_cm-1": 353, "mean_frequency_by_element_cm-1": {"Ni": 222, "B": 528}, "debye_temperature_of_the_mean_frequency_K": 678, "widest_gap_cm-1": 43, "branch_groups": [{"branches": 52, "range_cm-1": [0, 379], "kinetic_energy_percent": {"Ni": 89, "B": 11}}, {"branches": 32, "range_cm-1": [422, 791], "kinetic_energy_percent": {"B": 95}}], "zero_point_energy_meV_per_atom": 65.7, "vibrational_free_energy_meV_per_atom": {"50 K": 66, "100 K": 65, "200 K": 56, "298 K": 41, "600 K": -43, "1000 K": -210}, "vibrational_entropy_J_per_K_mol_atoms": {"50 K": 0.7, "100 K": 3.8, "200 K": 11.8, "298 K": 18.7, "600 K": 33.8, "1000 K": 45.9}, "isochoric_heat_capacity_J_per_K_mol_atoms": {"50 K": 2.0, "100 K": 7.7, "200 K": 15.3, "298 K": 19.3, "600 K": 23.2, "1000 K": 24.3}, "isochoric_specific_heat_at_298_K_J_per_g_K": 0.504, "mean_on_site_force_constant_N_per_m": {"Ni": 195, "B": 190}, "rms_displacement_along_one_axis_at_298_K_Å": {"Ni": 0.064, "B": 0.071}, "rms_displacement_along_one_axis_at_0_K_Å": {"Ni": 0.039, "B": 0.058}, "rms_displacement_by_axis_at_298_K_Å": {"Ni": {"a": 0.063, "b": 0.066, "c": 0.064}, "B": {"a": 0.076, "b": 0.066, "c": 0.072}}}, "measured": ["Measured on Ni4B3 (phase not stated): heat capacity 128.12 J/(mol K), or 18.303 J/(K·mol of atoms) (298 K).", "Measured on Ni4B3 (phase not stated): heat capacity 128.12 J/(mol K) (298 K).", "Measured: standard entropy 110.1 J/(mol K) (orthorhombic, 298 K).", "Measured: standard entropy 110.1 J/(mol K), or 15.73 J/(K·mol of atoms) (orthorhombic, 298 K)."], "structure": {"cell": {"a": 11.835, "b": 2.981, "c": 6.512}, "sites": [["Ni", "4c", 0.0503, 0.25, 0.251], ["Ni", "4c", 0.1231, 0.25, 0.6694], ["Ni", "4c", 0.2995, 0.25, 0.8817], ["Ni", "4c", 0.3515, 0.25, 0.4927], ["B", "4c", 0.0253, 0.25, 0.9371], ["B", "4c", 0.2426, 0.25, 0.185], ["B", "4c", 0.4604, 0.25, 0.9782]], "relaxed_in": "r²SCAN", "starting_structure": "a measured one from the Crystallography Open Database"}, "ground_state": {"method": "r²SCAN", "program": "dft", "energy_above_hull_meV_per_atom": 0, "magnetic_order": "none"}, "notes_on_the_results": {"notes": ["The zone's boundary is listed only where a wave doubles the cell. The softest mode there has 89% of its kinetic energy on Ni and 11% on B, and moves the atoms mostly along c."]}, "run_times": {"this_property": ["r²SCAN single point, 157 runs: from 22 s (28 atoms, 256 k-points) to 7.3 min (112 atoms, 64 k-points) on 16 vCPUs (AMD EPYC), summing to 7.7 h.", "phonopy, phonon spectrum and thermal properties from given force constants (28 atoms): 3 s on 4 vCPUs (AMD EPYC).", "phonopy, phonon density of states from given force constants (28 atoms): 2 s on 4 vCPUs (AMD EPYC).", "phonopy, phonon dispersion from given force constants (28 atoms): 2 s on 4 vCPUs (AMD EPYC).", "Together these used 123 vCPU-hours."]}}